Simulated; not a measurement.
{"formula": "LaCu2GaSn", "space_group": "P4/nmm", "property": "Bader charges", "method": {"name": "r²SCAN, with Bader's analysis of the density", "program": "our DFT code", "known_error": "In our tests on over 100 crystals, our DFT code's and VASP's mean charges of an element differed by 0.01 e in the median, and by about 0.3 e at most, in perchlorates, where our DFT code's match a calculation with all the electrons."}, "notes": ["Sites are numbered by element in the order of the structure's list, and are given only where an element's atoms differ by 0.05 e or more.", "A Bader charge is not an oxidation state: in a salt it's usually smaller, and in an alloy it also counts how the atoms share the space.", "Our own script averages the atoms' charges, and gives any maximum of the density on a bond between two like atoms of a non-metal or metalloid to those atoms.", "Electrons between the atoms, as in an electride, count as an atom's unless the density has a maximum there.", "The values leave out spin–orbit coupling."], "structure": {"origin_choice": 2, "cell": {"a": 4.386, "c": 10.32}, "sites": [["La", "2c", 0.25, 0.25, 0.2575], ["Cu", "2a", 0.75, 0.25, 0], ["Cu", "2c", 0.25, 0.25, 0.614], ["Ga", "2b", 0.75, 0.25, 0.5], ["Sn", "2c", 0.25, 0.25, 0.8638]], "relaxed_in": "r²SCAN", "starting_structure": "a calculated one from the Open Quantum Materials Database"}, "values": {"mean_charges_e": {"La": 1.51, "Cu": -0.46, "Ga": -0.19, "Sn": -0.41}, "charges_of_unlike_sites_e": {"Cu1": -0.33, "Cu2": -0.58}, "mean_basin_volumes_Å3": {"La": 22.6, "Cu": 16.8, "Ga": 18.4, "Sn": 24.7}}, "ground_state": {"method": "r²SCAN", "program": "our DFT code", "energy_above_hull_meV_per_atom": 0, "magnetic_order": "none"}, "run_times": {"this_property": ["Our DFT code, r²SCAN single point with Bader charges (10 atoms, 432 k-points): 34 s on 4 vCPUs (AMD EPYC)."]}}